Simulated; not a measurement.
{"formula": "Zr2Ni2AlSb", "space_group": "I-42d", "property": "large polarons", "method": {"name": "r²SCAN, by Fröhlich's model and Feynman's solution of it, from the band masses, the Born charges and the vibrations at Γ", "program": "dft", "known_error": "In our tests on six simple semiconductors and halides, the electrons' coupling lay within 20% of the value that follows from measurements in five (listed by Devreese, arXiv:cond-mat/0004497) and was half of it in CuCl (whose measured phonon we took from memory), and holes, edges of d or f bands and compounds of Pb, Bi or Po weren't tested."}, "notes": ["Spin–orbit coupling is left out. Where an edge is made of the levels of Sb, other than s levels, it can change that carrier's mass severalfold, and the other values change with the mass.", "Masses are in electron masses, at the polar phonons' energy from each band edge, and α is the Fröhlich coupling. The model leaves out short-range forces, which can trap a carrier whatever its α.", "Here k is in the reciprocal vectors of the cell that is given.", "The remaining notes are on the crystal's structure and ground state.", "In an intermetallic compound, boride, carbide or silicide of a transition metal, the gap in r²SCAN can be too wide as well as too narrow."], "caution": "Some of these results are doubtful; see the notes after them.", "values": {"electron_frohlich_coupling": null, "electron_polaron_binding_meV": null, "electron_polaron_mass_m_e": null, "hole_frohlich_coupling": 0.269, "hole_polaron_binding_meV": 8.7, "hole_polaron_mass_m_e": 1.4, "mean_longitudinal_polar_phonon_meV": 32}, "structure": {"cell": {"a": 6.022, "c": 12.049}, "sites": [["Zr", "8c", 0, 0, 0.244], ["Ni", "8d", 0.2454, 0.25, 0.125], ["Al", "4a", 0, 0, 0], ["Sb", "4b", 0, 0, 0.5]], "relaxed_in": "r²SCAN", "starting_structure": "a calculated one from the Open Quantum Materials Database"}, "ground_state": {"method": "r²SCAN", "program": "dft", "energy_above_hull_meV_per_atom": 0, "magnetic_order": "none"}, "notes_on_the_results": {"notes": ["ε∞ is 20.18 and ε₀ is 26.0, and 1/ε∞ − 1/ε₀, as a mean over directions, is 0.0110. The longitudinal polar modes that screen most lie at about 35 meV.", "Electrons, at Γ: the conductivity mass is 0.67, and α uses ⟨√m⟩² = 0.72. Summed over the polar modes, α is 0.19, and with a mean phonon of 32 meV the length √(ħ/2mω) is 12.8 Å. The polaron is bound by 6.3 meV, and its mass is 0.69. With the band's anisotropy, the coupling adds to the polaron's mass, to first order, as α = 0.21 would in a round band. By direction and band, the masses run from about 0.49 to 2.0 or more, so one mass stands for them only roughly. None of these numbers for the electrons counts as a value, since in r²SCAN another valley at a point near k = (0.1, 0, 1), or a flat stretch of the band, lies within 0.05 eV of their edge, and the model leaves that out.", "Holes, at the zone-boundary point k = (0, 0, 1): the conductivity mass is 1.3, and α uses ⟨√m⟩² = 1.4, over 2 bands. Summed over the polar modes, α is 0.27, and with a mean phonon of 32 meV the length √(ħ/2mω) is 9.2 Å. The polaron is bound by 8.7 meV, and its mass is 1.4. By direction and band, the masses run from about 0.31 to 10 or more, so one mass stands for them only roughly.", "Each band within 0.12 eV of an edge is calculated out to 0.4 Å⁻¹ from it, and interpolated smoothly between the calculated directions. The conductivity mass is from the carriers' mean squared speed in those bands, by Boltzmann's weights. Their kT is set to two fifths of the phonons' energy, so that a parabolic band's current would be carried at that energy.", "For the coupling and the range of masses, a band is taken as a parabola in each direction, which understates α and the polaron's mass where it flattens further out. Where it doesn't reach the phonons' energy, the parabola is fitted where it comes nearest to that, and is rough. In the coupling, a split-off band counts by its Boltzmann factor at 300 K, or is left out if it's over 0.04 eV away and flat in some direction. A polaron's mass is the conductivity mass times the factor that Feynman's whole solution gives for the ellipsoid that best fits its band.", "With so narrow a calculated gap, ε∞ and a light band's mass can be far off, and the polarons' values with them."]}, "run_times": {"this_property": ["r²SCAN DFPT Γ-point phonons, permittivity and Born charges with their ground state (12 atoms, 200 k-points, further k-points of its own for the field's response): 1.7 min on 16 vCPUs (AMD EPYC).", "r²SCAN single point with band energies, 5 runs (12 atoms, 5×5×5 k-mesh): from 8 s (bands at 1 k-point) to 21 s (bands at 49 k-points) on 4 vCPUs, summing to 79 s.", "Together these used 32 vCPU-minutes."]}}